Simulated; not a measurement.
{"formula": "La2Pd2Pt6P", "space_group": "Amm2", "property": "plasma frequency and Fermi velocity", "method": {"name": "r²SCAN", "program": "The DFT code and BoltzTraP2 26.3.1", "known_error": "In our tests on 28 metals, its plasma frequencies missed the measured ones by 13% in the median and were mostly too high, most of all in the magnets Fe and FeSn, at 1.7 and 2.6 times the measured."}, "notes": ["BoltzTraP2 interpolated the bands from 1187 irreducible k-points. The sums over the Fermi surface are at 300 K, without spin–orbit coupling. The plasma frequency is Drude's, unscreened. All electrons are taken to have one mean free path λ, which isn't calculated. Correlations that make electrons heavier are left out."], "structure": {"cell": {"a": 4.294, "b": 17.638, "c": 5.411}, "sites": [["La", "4d", 0, 0.125, 0], ["Pd", "4e", 0.5, 0.11, 0.4969], ["Pt", "2a", 0, 0, 0.4827], ["Pt", "2b", 0.5, 0, 0.8634], ["Pt", "4d", 0, 0.2019, 0.5013], ["Pt", "4e", 0.5, 0.2477, 0.757], ["P", "2b", 0.5, 0, 0.2768]], "relaxed_in": "r²SCAN", "starting_structure": "a calculated one, made by putting other elements into a structure from the Materials Project or the Crystallography Open Database and relaxing it with the learned potential PET-OMat"}, "values": {"plasma_frequency_eV": 3.26, "rms_fermi_velocity_1e5_m_per_s": 4.16, "resistivity_times_mean_free_path_1e-16_ohm_m2": 20.8, "lowest_plasma_frequency_eV": 2.44, "highest_plasma_frequency_eV": 3.99, "resistivity_times_mean_free_path_along_best_axis_1e-16_ohm_m2": 14.5, "resistivity_times_mean_free_path_along_worst_axis_1e-16_ohm_m2": 33.8}, "ground_state": {"method": "r²SCAN", "program": "dft", "energy_above_hull_meV_per_atom": 0, "magnetic_order": "none"}, "notes_on_the_results": {"notes": ["The plasma frequency is 3.99 eV along a, 3.17 along c and 2.44 along b, with a root mean square of 3.26. On their own k-mesh, these sums have 0.44 states per eV and atom at the Fermi level.", "The resistivity times λ is 14.5 × 10⁻¹⁶ Ω m² along a, 21.8 along c and 33.8 along b, with a harmonic mean of 20.8."]}, "run_times": {"this_property": ["r²SCAN single point with band energies, 8 runs (11 atoms, 240 k-points): from 17 s (bands at 79 k-points) to 50 s (bands at 456 k-points) on 16 vCPUs (AMD EPYC), summing to 4.5 min.", "BoltzTraP2, band interpolation and Boltzmann transport, 4 runs (11 atoms): from 3 s (5 bands, 79 irreducible k-points) to 8 s (6 bands, 1,187 irreducible k-points) on 4 vCPUs (Intel Xeon), summing to 19 s.", "Together these used 74 vCPU-minutes."]}}